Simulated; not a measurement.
{"property": "hyperfine couplings of a paramagnetic defect, as ESR and ENDOR would see them", "host": "3C-SiC", "formula": "SiC", "defect": "Mg on a site of Si", "symbol": "Mg_Si", "charge": 1, "spin_S": "3/2", "method": "Every coupling is calculated by DFT, and not measured, in the plane-wave PAW program VASP 6.6.1 (a patched build), with the tensors as in Szász, Hornos, Marsman and Gali (Phys. Rev. B 88, 075202). Each is under its method's name: the screened hybrid HSE06; DD-PBE0, an unscreened hybrid with a share of 1/ε∞ = 0.153 of exact exchange (with ε∞ from r²SCAN in our DFT code); the meta-GGA r²SCAN; or the GGA PBEsol. With less exact exchange a trapped carrier tends to spread further. The cell has 216 sites, on r²SCAN's lattice from our DFT code, with the Γ point alone, a cutoff of 405 eV and the PAW files C, Mg_pv and Si_GW. The starting structure and the spin came from an earlier search over sites, shapes and spins, in r²SCAN and HSE06 in our DFT code. HSE06 relaxed it at that spin, aiming at forces under 0.05 eV/Å. Each method was then made self-consistent at that one structure and spin, from HSE06's orbitals. The contact term includes VASP's perturbative term for the core's polarisation at C, which VASP finds with a GGA's potential in every method. It leaves out the frozen core's polarisation at Mg and Si. The calculation is scalar-relativistic, with no spin–orbit coupling, and so has no g shift and no orbital term. It has no vibrations either. Nuclear spins, moments and abundances are from EasySpin's table, after Stone (IAEA INDC(NDS)-0658 and 0650).", "lab_check": "For nuclei other than transition-metal guests' own, the method passed its check against 73 measured couplings of 45 centres: HSE06's median error in a coupling's size was 7%, with 65 within 30%. DD-PBE0's was 7%, r²SCAN's 10% and PBEsol's 19%. HSE06's median error in 16 measured quadrupole couplings' sizes was 8%, and 58 of 71 centres had the point group of their source's model. Signs weren't checked, and many of the measured values were read from abstracts or from others' tables. Another 8 measured centres have no finished calculation.", "known_error": "In tests in HSE06 on a few centres, the largest coupling of the atom with the most spin changed by up to 7% in a cell twice as large (5 centres, in SiC, AlN, Si₃N₄ and HfO₂), by up to 3% with a higher cutoff and finer grids (9 centres), and by under 1% when relaxed further (10). In the first two of those tests, weaker couplings changed by up to 11% and 6%. All of those were at the Γ point. For five more centres in smaller cells of InGaZnO₄, In₂O₃ and ZnO, three of them at a mean-value point, the higher cutoff and finer grids changed none by over 4%. In narrower gaps the spin reaches further, and the errors are larger: for Se⁺ in Si, in PBEsol, 512 sites on a mesh changed the nearest Si's coupling by about 20%, and a weaker one by over a factor of two. Each PAW file was tested on a few small radicals or free ions, against all-electron X2C in PySCF in the same functional, with the coupling's operator by our own code. Each isotope below has VASP's error in a for the worst test with s-like spin, and for the worst with pure p or d spin, whose a comes from polarisation alone, where there was such a test. Those errors are percentages of the all-electron HSE06 value, and a positive one lies on the side away from zero. With p or d spin, much of r²SCAN's and PBEsol's difference from HSE06 in a is this error in the core's treatment, so b and the atoms' spins compare the functionals more fairly. The field gradients weren't tested in that way. Quadrupole couplings of B, Zn, Ga, Ge and In may be somewhat off. Searching 47 defects again, with three times the random moves, found a state that was over 0.1 eV lower at 5 of their 154 stable charges (3%), all in oxides.", "definitions": "Couplings are for H = S·A·I, with the state's whole spin S, and include the sign of the isotope's magnetic moment. The isotropic part a is the contact term. The axial part b is half of the dipolar principal value of largest size, so an axial tensor has a + 2b along its axis and a − b across it. At g = 2, 28.0 MHz splits a line by 1 mT. Vzz is the electric field gradient's principal value of largest size, and η is |Vxx − Vyy|/|Vzz|. In the methods other than HSE06, b and Vzz are from the principal values whose axes lie nearest to HSE06's. An atom's spin is the net spin, in electrons, of all the space that is nearer to it than to any other atom, so a vacancy's is shared among its neighbours. The parts by angular momentum are those within its PAW sphere, which misses much of a diffuse orbital and can take in some of a neighbour's. Places are in Å from the defect's middle. They and the axes are in the Cartesian frame of the primitive cell below. A small v is a vacancy.", "notes": ["Another state, with Sz = 1/2, was relaxed too, and in HSE06 lies 0.20 eV above this one. That one has opposed spins, and so is a mixture of spin states, whose own energies usually lie further apart.", "No mesh was run in this host to show the one k-point's error. In most centres in 4H-SiC a mesh moves some shell's coupling by over a tenth in PBEsol, so some here are probably as rough."], "structure_in_HSE06": {"in_words": "One Mg lies on a 4-fold site of Si, with 4 C at 2.13 Å.", "atoms_as_element_x_y_z_spin": ["Mg 0.00 0.00 0.00 0.16", "C 1.23 -1.23 -1.23 0.48", "C 1.23 1.23 1.23 0.48", "C -1.23 1.23 -1.23 0.48", "C -1.23 -1.23 1.23 0.48"]}, "spin_on_all_atoms_by_element": {"HSE06": {"C": 2.77, "Mg": 0.16, "Si": 0.07}, "DD-PBE0": {"C": 2.74, "Mg": 0.15, "Si": 0.11}, "r²SCAN": {"C": 2.79, "Mg": 0.15, "Si": 0.06}, "PBEsol": {"C": 2.67, "Mg": 0.13, "Si": 0.2}}, "isotopes": {"²⁵Mg": {"I": "5/2", "γ/2π_MHz/T": -2.608, "Q_barn": 0.199, "natural_abundance_percent": 10.0, "tests_on_radicals": {"with s-like spin": {"all_electron_a_in_HSE06_MHz": -177, "VASP's_error_percent": {"HSE06": 0, "r²SCAN": -6, "PBEsol": 0}}, "VASP's_error_in_b_in_HSE06_percent": 1}}, "¹³C": {"I": "1/2", "γ/2π_MHz/T": 10.708, "natural_abundance_percent": 1.07, "tests_on_radicals": {"with s-like spin": {"all_electron_a_in_HSE06_MHz": 288, "VASP's_error_percent": {"HSE06": 1, "r²SCAN": 9, "PBEsol": 5}}, "with pure p spin": {"all_electron_a_in_HSE06_MHz": 83.2, "VASP's_error_percent": {"HSE06": 5, "r²SCAN": 40, "PBEsol": 19}}, "VASP's_error_in_b_in_HSE06_percent": 3}}, "²⁹Si": {"I": "1/2", "γ/2π_MHz/T": -8.465, "natural_abundance_percent": 4.6832, "tests_on_radicals": {"with s-like spin": {"all_electron_a_in_HSE06_MHz": -416, "VASP's_error_percent": {"HSE06": 1, "r²SCAN": -5, "PBEsol": 2}}, "with pure p spin": {"all_electron_a_in_HSE06_MHz": -145, "VASP's_error_percent": {"HSE06": 3, "r²SCAN": -15, "PBEsol": 8}}, "VASP's_error_in_b_in_HSE06_percent": -1}}}, "about_the_shells": "No symmetry was imposed on the runs. The approximate point group has those of the crystal's operations that keep the nearby atoms within 0.07 Å (0.2 Å in a flexible network, if its bonds match), and the main spins and their couplings within 15%, in HSE06 or on a mesh if one was run. Spins and tensors are averaged over it, since the supercell and its k-point often have less symmetry than the defect. Where they split like nuclei by more than that, the group found is too low. A shell is the nuclei of one element that lie about as far from the defect's middle and whose principal values match within about 5% of the largest, by symmetry or by chance. Its values are their mean, and its place, neighbours and axis are those of one of them. Only the defect's own atoms, those with the most spin and the most strongly coupled are given, and none that lies nearly as close to the defect's image in the next cell. The values are for one frozen structure, whose spin can be gathered on fewer atoms than ESR finds. A real centre that hops or tunnels between like distortions shows their average, and one on another of the host's sites may differ.", "approximate_point_group": "Td", "shells": [{"nucleus": "²⁵Mg", "count": 1, "role": "the defect's own", "place_Å": "0.00 0.00 0.00", "from_the_nearest_atom_with_the_most_spin_Å": 2.13, "neighbours": "4 C at 2.13 Å", "spin_on_each_atom": {"HSE06": 0.156, "DD-PBE0": 0.152, "r²SCAN": 0.147, "PBEsol": 0.134}, "spin_in_its_sphere_in_HSE06": {"s": -0.014, "p": 0.06, "d": 0.021}, "isotropic_a_MHz": {"DD-PBE0": 9.23, "r²SCAN": 6.67}, "axial_b_MHz": {"HSE06": 0.0, "DD-PBE0": 0.0, "r²SCAN": 0.0, "PBEsol": 0.0}, "quadrupole_coupling_eQVzz/h_MHz": {"HSE06": 0.0, "DD-PBE0": 0.0, "r²SCAN": 0.0, "PBEsol": 0.0}}, {"nucleus": "¹³C", "count": 4, "role": "the one with the most spin in HSE06", "place_Å": "1.23 1.23 1.23", "neighbours": "3 Si at 1.86 Å and 1 Mg at 2.13 Å", "spin_on_each_atom": {"HSE06": 0.476, "DD-PBE0": 0.447, "r²SCAN": 0.44, "PBEsol": 0.368}, "spin_in_its_sphere_in_HSE06": {"s": 0.014, "p": 0.261}, "isotropic_a_MHz": {"DD-PBE0": 10.6, "r²SCAN": 21.5, "PBEsol": 8.0}, "core's_part_of_a_in_HSE06_MHz": -17.9, "axial_b_MHz": {"HSE06": 14.8, "DD-PBE0": 13.8, "r²SCAN": 13.8, "PBEsol": 10.7}, "principal_values_in_HSE06_MHz": [42.3, -1.96, -1.96], "axis_of_b_in_HSE06": "0.58 0.58 0.58"}, {"nucleus": "²⁹Si", "place_Å": "-0.01 2.21 2.21", "from_the_nearest_atom_with_the_most_spin_Å": 1.86, "neighbours": "4 C at 1.86 to 1.89 Å", "spin_on_each_atom": {"HSE06": 0.003, "DD-PBE0": 0.005, "r²SCAN": 0.002, "PBEsol": 0.009}, "spin_in_its_sphere_in_HSE06": {"s": -0.003, "p": -0.004, "d": 0.009}, "isotropic_a_MHz": {"DD-PBE0": 7.65, "r²SCAN": 7.91}, "axial_b_MHz": {"HSE06": -0.4, "DD-PBE0": -0.42, "r²SCAN": -0.42, "PBEsol": -0.41}, "principal_values_in_HSE06_MHz": [9.18, 8.8, 7.8], "axis_of_b_in_HSE06": "-0.33 0.67 0.67"}, {"nucleus": "¹³C", "place_Å": "-3.28 3.29 -1.10", "from_the_nearest_atom_with_the_most_spin_Å": 2.92, "neighbours": "4 Si at 1.88 to 1.89 Å", "spin_on_each_atom": {"HSE06": 0.051, "DD-PBE0": 0.053, "r²SCAN": 0.054, "PBEsol": 0.054}, "spin_in_its_sphere_in_HSE06": {"s": 0.002, "p": 0.031}, "isotropic_a_MHz": {"DD-PBE0": 2.92, "r²SCAN": 4.27}, "core's_part_of_a_in_HSE06_MHz": -2.1, "axial_b_MHz": {"HSE06": 1.96, "DD-PBE0": 2.01, "r²SCAN": 2.08, "PBEsol": 1.95}, "principal_values_in_HSE06_MHz": [7.21, 1.37, 1.31], "axis_of_b_in_HSE06": "0.68 -0.68 0.29"}, {"nucleus": "²⁹Si", "place_Å": "2.18 2.18 4.36", "from_the_nearest_atom_with_the_most_spin_Å": 3.42, "neighbours": "4 C at 1.88 to 1.89 Å", "spin_on_each_atom": {"HSE06": -0.002, "DD-PBE0": -0.001, "r²SCAN": -0.002, "PBEsol": 0.0}, "spin_in_its_sphere_in_HSE06": {"p": -0.001, "d": 0.001}, "isotropic_a_MHz": {"DD-PBE0": 1.39, "r²SCAN": 1.73}, "axial_b_MHz": {"HSE06": -0.1, "DD-PBE0": -0.1, "r²SCAN": -0.11, "PBEsol": -0.08}, "principal_values_in_HSE06_MHz": [1.56, 1.45, 1.19], "axis_of_b_in_HSE06": "0.28 0.28 0.92"}, {"nucleus": "¹³C", "place_Å": "-5.45 -1.09 5.45", "from_the_nearest_atom_with_the_most_spin_Å": 5.97, "neighbours": "4 Si at 1.88 to 1.89 Å", "spin_on_each_atom": {"HSE06": 0.01, "DD-PBE0": 0.011, "r²SCAN": 0.013, "PBEsol": 0.015}, "spin_in_its_sphere_in_HSE06": {"p": 0.006}, "isotropic_a_MHz": {"HSE06": 0.5, "DD-PBE0": 0.46, "r²SCAN": 0.87, "PBEsol": 0.4}, "core's_part_of_a_in_HSE06_MHz": -0.43, "axial_b_MHz": {"HSE06": 0.41, "DD-PBE0": 0.45, "r²SCAN": 0.51, "PBEsol": 0.54}, "principal_values_in_HSE06_MHz": [1.32, 0.12, 0.06], "axis_of_b_in_HSE06": "0.71 0.05 -0.71"}, {"nucleus": "²⁹Si", "count": 6, "place_Å": "0.00 4.36 0.00", "from_the_nearest_atom_with_the_most_spin_Å": 3.58, "neighbours": "4 C at 1.88 to 1.89 Å", "spin_on_each_atom": {"HSE06": 0.0, "DD-PBE0": 0.0, "r²SCAN": 0.0, "PBEsol": 0.0}, "isotropic_a_MHz": {"DD-PBE0": 0.61, "r²SCAN": 0.8}, "axial_b_MHz": {"HSE06": -0.11, "DD-PBE0": -0.11, "r²SCAN": -0.1, "PBEsol": -0.09}, "principal_values_in_HSE06_MHz": [0.79, 0.67, 0.4], "axis_of_b_in_HSE06": "0.00 1.00 0.00"}, {"nucleus": "²⁹Si", "place_Å": "-4.37 4.37 0.00", "from_the_nearest_atom_with_the_most_spin_Å": 4.61, "neighbours": "4 C at 1.88 Å", "spin_on_each_atom": {"HSE06": 0.005, "DD-PBE0": 0.005, "r²SCAN": 0.005, "PBEsol": 0.006}, "spin_in_its_sphere_in_HSE06": {"p": 0.003, "d": 0.001}, "isotropic_a_MHz": {"HSE06": 0.04, "DD-PBE0": 0.07, "r²SCAN": 0.02, "PBEsol": 0.08}, "axial_b_MHz": {"HSE06": -0.42, "DD-PBE0": -0.43, "r²SCAN": -0.43, "PBEsol": -0.42}, "principal_values_in_HSE06_MHz": [-0.79, 0.49, 0.42], "axis_of_b_in_HSE06": "0.63 -0.63 -0.46"}], "zero_field_splitting": {"about": "It's for H = D(Sz² − S(S+1)/3) + E(Sx² − Sy²), and has only the electrons' magnetic dipole interaction, in one spin-polarised determinant. That leaves out spin–orbit coupling, which matters beside heavier atoms, or where two spins share one atom or a diatomic. It isn't corrected for spin contamination, which can change it by tens of per cent. A D or an E under about 150 MHz can be wholly the supercell's, and where E is near D/3, D's sign means little. Unless symmetry makes it zero, a small E beside a large D is rough, and is given only as a bound. It missed its check against 8 measured centres in diamond, SiC and h-BN: HSE06's median error in D's size was 42%, with 6 too large, and PBEsol's was 23%.", "D_MHz": {"HSE06": 0, "DD-PBE0": 0, "r²SCAN": 0, "PBEsol": 0}, "size_of_E_MHz": {"HSE06": 0, "DD-PBE0": 0, "r²SCAN": 0, "PBEsol": 0}}, "agreement_between_methods": {"about": "Each is against HSE06. The overlap is 1 − Σ|s − s′|/Σ(|s| + |s′|) over all atoms, and is 1 where their spins are the same. The counts and the mean are over the shells above that have a principal value of 5 MHz or more in HSE06, and the mean is of the changes' sizes, in the principal value whose axis lies nearest to that of HSE06's largest.", "DD-PBE0": {"overlap_of_the_atoms'_spins": 0.96, "shells_with_the_same_sign_of_a": "4 of 4", "same_strongest_shell": true}, "r²SCAN": {"overlap_of_the_atoms'_spins": 0.95, "shells_with_the_same_sign_of_a": "4 of 4", "same_strongest_shell": true, "mean_change_in_the_largest_principal_value_percent": 21}, "PBEsol": {"overlap_of_the_atoms'_spins": 0.85, "shells_with_the_same_sign_of_a": "4 of 4", "same_strongest_shell": true, "mean_change_in_the_largest_principal_value_percent": 38}}, "host_crystal": {"space_group": "F-43m", "primitive_cell_Å": ["2.1783 -2.1783 0.0000", "-2.1783 0.0000 -2.1783", "2.1783 2.1783 0.0000"], "supercell_matrix": [[-3, 0, 3], [-3, 0, -3], [-3, -6, -3]], "nearest_image_Å": 13.1}, "run_times": ["a rough start in PBEsol or PBEsol+U, an HSE06 relaxation, and the couplings in HSE06 and then in the three other methods, in VASP (216 atoms): 5,476 s on 16 vCPUs (Intel Xeon).", "a rough start in PBEsol or PBEsol+U and an HSE06 relaxation of the other state, in VASP (216 atoms): 2,323 s on 16 vCPUs (AMD EPYC)."]}